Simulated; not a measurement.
{"formula": "Y3Ir2Zn9", "space_group": "Immm", "property": "orbital make-up of the electronic states", "method": {"name": "r²SCAN, with Löwdin's projections of the states", "program": "our DFT code", "known_error": "In our tests on 61 crystals, our DFT code and VASP agreed within 0.05 eV on a centre and 1 point on a share nine times in ten, but another choice of orbitals often changes a share by 10 to 60% of itself, and typically moves a centre by 0.1 eV, or by 0.3 for an early metal's d and 0.7 for a metal's p."}, "notes": ["Our DFT code projects the states on free atoms' orbitals, made orthogonal by Löwdin's method, and our own script averages over energy, so counts and shares are approximate.", "A shell's centre is the mean energy of the middle 80% of its filled states, over all its element's atoms, and its marks are the means around their 10% and 90% points. Its count includes its share of the bonds, so a formally empty shell has one too.", "In our tests against measurement (in arXiv:1505.05245 and arXiv:2007.11150), r²SCAN put the d states of Zn and Cd 1.6 to 3.2 eV too high.", "Energies are from the Fermi level, and states are counted down to −12 eV, or −17 for Y 4d and Zn 3d. A shell may have gaps between its marks, so its centre is a mean and needn't be a level. Weight in a distant band can pull a mark far out, and the centre too.", "Densities of states are of both spins, and are converged to about 5%, except beside narrow peaks and in dips. Those at the Fermi level are averaged over about 0.1 eV, so beside a steep edge they take in its tail.", "The d shell of Y is wide enough to take in part of the neighbours' states, so its weight in the filled states and at the Fermi level can be too high.", "These states are calculated without spin–orbit coupling, which would split Ir 5d."], "caution": "Some of these results are doubtful; see the notes after them.", "values": {"filled_shells": {"Y 4d": {"electrons_per_atom": 2.6, "centre_eV": -2.32, "lower_mark_eV": -6.4, "upper_mark_eV": -0.2}, "Ir 5d": {"electrons_per_atom": 8.4, "centre_eV": -2.47, "lower_mark_eV": -4.7, "upper_mark_eV": -1.1}, "Zn 3d": {"electrons_per_atom": 9.9, "centre_eV": -7.41, "lower_mark_eV": -7.9, "upper_mark_eV": -6.9}}, "states_at_the_fermi_level_per_eV_per_atom": 0.58, "mean_states_per_eV_per_atom_in_ranges_from_the_fermi_level": {"−1.5 to 0 eV": 0.49, "−0.3 to 0 eV": 0.57, "0 to 0.3 eV": 0.49, "0 to 1.5 eV": 0.41}, "shares_at_the_fermi_level_percent": {"Y 4d": 45, "Ir 5d": 13, "Zn 3d": 2, "the rest": 41}, "states_at_the_fermi_level_per_eV_per_atom_of_its_element": {"Y 4d": 1.21, "Ir 5d": 0.53, "Zn 3d": 0.015}}, "structure": {"cell": {"a": 4.243, "b": 8.874, "c": 12.785}, "sites": [["Y", "2a", 0, 0, 0], ["Y", "4i", 0, 0, 0.3081], ["Ir", "4h", 0, 0.1903, 0.5], ["Zn", "2d", 0.5, 0, 0.5], ["Zn", "8l", 0, 0.2788, 0.1266], ["Zn", "8l", 0, 0.3592, 0.3348]], "relaxed_in": "r²SCAN", "starting_structure": "a calculated one from the Alexandria database"}, "ground_state": {"method": "r²SCAN", "program": "our DFT code", "energy_above_hull_meV_per_atom": 33, "magnetic_order": "none"}, "notes_on_the_results": {"notes": ["Within 1.5 eV of the Fermi level the density of states, per eV and atom and averaged over about 0.1 eV, is highest (0.59) at the lower end of that range. Within 1.5 eV of the Fermi level it is lowest (0.35) at +0.85 eV.", "The rest of the states lies in shells that aren't named, such as most elements' outer s, or in no orbital, as between the atoms. At the Fermi level it is so large that the named shells are a poor description. Most metals' empty p shells aren't projected on, so their neighbours' counts and shares take in part of that weight."]}, "run_times": {"this_property": ["Our DFT code, r²SCAN single point with density of states (14 atoms, 9×9×9 k-mesh, 17×17×17 k-mesh for the density of states): 82 s on 16 vCPUs (AMD EPYC)."]}}